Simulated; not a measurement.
{"reaction": "In(NEt2) → In + NEt2", "what": "Loss of NEt2 from (diethylamido)indium as a radical, in the gas", "ligands": {"NEt2": "diethylamido"}, "about": "Each species is calculated as one uncharged molecule in vacuum, in its lowest form found, whatever its form in a real solid, liquid or vapour. Molecules are chosen to fill series, and some have never been made.", "series": ["Loss of NEt2 from M(NEt2) as a radical, in the gas", "Loss of X from InX as a radical, in the gas"], "method": {"program": "The DFT code, in Gaussian basis sets, with all electrons and scalar relativity (X2C).", "structures": "Shapes, conformers and spins were searched with the learned potential OrbMol-v2. The lowest few of each spin were then relaxed in PBE0-D3(BJ), which also gave the harmonic vibrations. That used x2c-TZVPPall on C and H, and the energies' basis on other atoms.", "energies": "Single points on those structures, each with a search for lower electronic states, in x2c-TZVPPall (quadruple zeta from K on) with added diffuse functions, and with no counterpoise correction. Open shells are unrestricted, and so is a singlet where that lowers it. Each species has the spin that is lowest in ωB97M-V, which is the main method. ωB97M(2) is a double hybrid.", "CCSD(T)": "On restricted Hartree–Fock orbitals, in x2c-TZVPPall, plus MP2's change on going to x2c-QZVPPall with added diffuse functions. Hf to Hg instead have cc-pwCVTZ-PP and cc-pwCVQZ-PP, with core potentials. The valence is correlated, with any shells just under it, and the rest is frozen. It isn't extrapolated to a complete basis.", "thermal_terms": "An ideal gas at 1 bar, of rigid rotors with PBE0-D3(BJ)'s unscaled harmonic vibrations. The entropy of modes under about 100 cm⁻¹ is damped by Grimme's formula. Only one conformer counts, so entropies and free energies of floppy molecules are rough. All the methods share these terms, and the spin–orbit shift.", "charges_and_bond_orders": "Intrinsic charges and spin populations come from the DFT code's own form of intrinsic atomic orbitals, and bond orders are Wiberg–Mayer indices in similar orbitals.", "spin_orbit_coupling": "Only degenerate radicals' first-order lowering is counted, from their PBE0 orbitals, or for a free atom from the DFT code's built-in PBE atom."}, "check_against_measurements": "This reaction counts as unchecked, as the check had too few cases like it. On 36 measured main-group bond enthalpies (nearly all to H, halogens or alkyls, and none of them to Ga or In), ωB97M-V is off by a mean of 10 kJ/mol (3.1%), and passes the marks that were set beforehand.", "check_of_the_search": "Of 139 random reactions that were searched again, with 2.5 times the effort and other random starts, 0 of 263 species and 2 of 32 saddles came out over 4 kJ/mol lower. The largest fall in a barrier was 41 kJ/mol (13%). The reaction enthalpies moved by a mean of 0.1 kJ/mol (0.04%). That leaves out 1 whose repeat hadn't ended.", "doubts": ["In has a degenerate ground state, whose spin–orbit lowering (about 19 kJ/mol to first order) is treated only roughly, and may be missed in part or wholly. Every method shares that error."], "products_less_reactants": {"enthalpy_at_298_K_kJ_per_mol": {"ωB97M-V": 238.8, "PBE0-D3(BJ)": 233.0, "r²SCAN-D4": 231.1, "ωB97M(2)": 249.2, "CCSD(T)": 247.9}, "agreement": "The 5 values agree on its sign. They span 18 kJ/mol, or 8% of ωB97M-V's.", "its_parts_kJ_per_mol": {"ωB97M-V electronic energy": 261.8, "spin–orbit shift": -18.9, "PBE0-D3(BJ) zero-point energy": -7.0, "heating to 298 K": 2.8}, "PBE0-D3(BJ)_entropy_at_298_K_J_per_mol_K": 134, "ωB97M-V_Gibbs_energy_at_1_bar_kJ_per_mol": {"298 K": 199, "500 K": 172, "700 K": 145}, "D3(BJ)_dispersion's_part_of_PBE0's_value_kJ_per_mol": 14.4}, "the_broken_bond_in_PBE0-D3(BJ)": {"ligand": "NEt2", "distances_Å": {"In–N": 2.115}, "bond_order": 0.95, "relaxed_force_constant_N_per_m": 201, "ligand's_intrinsic_charge_e": -0.34, "ligand's_Bader_charge_e": -0.59, "electronic_energy_to_part_the_unrelaxed_fragments_kJ_per_mol": 256, "their_relaxation_afterwards_kJ_per_mol": {"the rest": 0, "the ligand": -2}}, "ceilings_on_the_rate": {"method": "A rough ceiling, as no path was searched: the equilibrium constant, times the rate at which the two products would rejoin if every collision of hard spheres 5 Å across did so, and at most kT/h. A barrier to rejoining, a change of spin or the need to line up makes the real rate lower, perhaps by powers of ten. It's the forward rate alone, in the high-pressure limit, so a small molecule at a reactor's pressure can be far slower, and a surface far faster. The rates aren't checked against measurements, and an error of 10 kJ/mol changes one 8-fold at 300 °C. The methods share their entropies, whose error can be tenfold too, and isn't in the spread.", "200 °C": {"log10_of_the_rate_per_s": {"ωB97M-V": -9.6, "PBE0-D3(BJ)": -9.0, "r²SCAN-D4": -8.8, "ωB97M(2)": -10.8, "CCSD(T)": -10.6}, "spread_across_methods_in_powers_of_ten": 2.0, "in_ωB97M-V": {"set_by": "the products' parting", "ΔH_kJ_per_mol": 239, "log10_of_the_prefactor_of_exp(−ΔH/RT)_per_s": 16.8}}, "300 °C": {"log10_of_the_rate_per_s": {"ωB97M-V": -5.0, "PBE0-D3(BJ)": -4.5, "r²SCAN-D4": -4.4, "ωB97M(2)": -6.0, "CCSD(T)": -5.9}, "spread_across_methods_in_powers_of_ten": 1.6, "in_ωB97M-V": {"set_by": "the products' parting", "ΔH_kJ_per_mol": 239, "log10_of_the_prefactor_of_exp(−ΔH/RT)_per_s": 16.7}}, "400 °C": {"log10_of_the_rate_per_s": {"ωB97M-V": -1.8, "PBE0-D3(BJ)": -1.4, "r²SCAN-D4": -1.3, "ωB97M(2)": -2.7, "CCSD(T)": -2.6}, "spread_across_methods_in_powers_of_ten": 1.4, "in_ωB97M-V": {"set_by": "the products' parting", "ΔH_kJ_per_mol": 239, "log10_of_the_prefactor_of_exp(−ΔH/RT)_per_s": 16.7}}}, "species": [{"species": "In(NEt2)", "name": "(diethylamido)indium", "formula": "C4H10InN", "spin": "singlet", "spins_tried": ["singlet", "triplet"], "starts_relaxed": {"by the learned potential": 38, "by DFT, until clearly higher": 3}, "in_PBE0-D3(BJ)": {"bonds_to_the_centre": [{"ligand": "NEt2", "count": 1, "distances_Å": {"In–N": 2.115}, "bond_order": 0.95, "relaxed_force_constant_N_per_m": 201, "ligand's_intrinsic_charge_e": -0.34}], "centre's_charge_e": {"intrinsic": 0.34, "Bader": 0.58}, "dipole_moment_D": 0.19, "highest_filled_level_eV": -5.52, "orbital_gap_eV": 4.35, "zero_point_energy_kJ_per_mol": 359.5, "entropy_at_298_K_J_per_mol_K": 377, "strongest_harmonic_infrared_bands_[cm⁻¹,km/mol]": [[1210, 137], [2934, 379], [3023, 44], [3084, 49], [3122, 71]], "atoms_Å": "In 0.000 0.000 0.000; C -2.850 0.328 1.472; C -3.096 -0.536 0.252; N -1.902 -0.770 -0.511; C -2.154 -1.590 -1.664; C -0.906 -1.848 -2.482; H -3.771 0.490 2.033; H -2.463 1.312 1.189; H -2.133 -0.144 2.153; H -3.868 -0.054 -0.373; H -3.543 -1.491 0.579; H -2.588 -2.560 -1.363; H -2.914 -1.122 -2.314; H -1.125 -2.472 -3.350; H -0.475 -0.913 -2.853; H -0.145 -2.368 -1.890"}}, {"species": "In", "name": "indium atom", "formula": "In", "spin": "doublet", "⟨S²⟩_in_ωB97M-V": 0.753, "spins_tried": ["doublet", "quartet"], "in_PBE0-D3(BJ)": {"centre's_intrinsic_spin_population": 1.0, "dipole_moment_D": 0.0, "highest_filled_level_eV": -3.6, "orbital_gap_eV": 1.68, "zero_point_energy_kJ_per_mol": 0.0, "entropy_at_298_K_J_per_mol_K": 174, "atoms_Å": "In 0.000 0.000 0.000"}}, {"species": "NEt2", "name": "diethylaminyl radical", "formula": "C4H10N", "smiles": "CC[N]CC", "spin": "doublet", "⟨S²⟩_in_ωB97M-V": 0.754}], "run_times": ["search over shapes, conformers and spins, with the learned potential OrbMol-v2, 2 runs (15 to 16 atoms): 29 to 69 s each on 4 vCPUs (AMD EPYC).", "PBE0-D3(BJ) relaxations and vibrations, in the DFT code (16 atoms): 255 s on 8 vCPUs (AMD EPYC).", "single points in four functionals, with PBE0's charges and bond orders, in the DFT code (16 atoms): 117 s on 8 vCPUs (AMD EPYC).", "PBE0-D3(BJ) relaxations and vibrations, in the DFT code, 2 runs (1 to 15 atoms): 20 to 48 s each on 4 vCPUs (AMD EPYC).", "single points in four functionals, with PBE0's charges and bond orders, in the DFT code, 2 runs (1 to 15 atoms): 30 to 64 s each on 4 vCPUs (AMD EPYC).", "PBE0 single points without and with spin–orbit coupling, in the DFT code, 3 runs (1 to 16 atoms): 10 to 57 s each on 4 vCPUs (AMD EPYC).", "CCSD(T) in a triple-zeta basis, and MP2 in a quadruple-zeta one, in the DFT code, 2 runs (15 to 16 atoms): 129 to 145 s each on 16 vCPUs (AMD EPYC).", "CCSD(T) in a triple-zeta basis, and MP2 in a quadruple-zeta one, in the DFT code (1 atoms): 14 s on 4 vCPUs (AMD EPYC).", "PBE0-D3(BJ) single points of the two unrelaxed fragments, in the DFT code (1 atoms): 13 s on 4 vCPUs (AMD EPYC)."]}